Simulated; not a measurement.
{"material": "amorphous Bi₅₈Nb₃₅Ti₇ oxide", "nominal_atomic_percent": {"Bi": 20.1, "Nb": 12.13, "O": 65.34, "Ti": 2.43}, "how_its_cells_were_made": "The learned potential PET-MAD-S 1.6 cooled 6 melts of about 100 atoms (starting temperature 3400 to 4100 K) at 74 to 90 K/ps, with its pressure corrected to DFT's, to 45% of their starting temperature, and then to 300 K in a few ps. VASP, in r²SCAN+rVV10 without spin, then relaxed each glass's atoms and volume at 0 K. Springs kept the hot anions from pairing. So fast a quench leaves more disorder than a real glass has, and the composition may really crystallise or unmix.", "cell": "Number 5 of 6. One cell's values scatter about the glass's.", "atoms_in_the_cell": {"Bi": 20, "Nb": 12, "O": 64, "Ti": 2}, "structure": {"method": "A learned potential's quench, last relaxed in r²SCAN+rVV10 by our DFT code.", "cubic_cell_side_angstrom": 11.342, "positions_angstrom": {"Bi": [[5.98, 6.09, 7.74], [8.95, 4.02, 8.26], [10.11, 2.22, 5.4], [6.31, 1.94, 3.11], [5.26, 9.48, 5.62], [9.12, 10.16, 11.33], [1.39, 7.06, 5.3], [2.61, 7.24, 8.89], [4.61, 10.41, 0.55], [6.93, 7.21, 11.32], [0.86, 4.86, 10.4], [7.28, 1.25, 10.65], [10.23, 7.16, 1.68], [10.95, 8.54, 8.48], [6.6, 1.73, 6.95], [0.11, 1.5, 8.59], [9.01, 3.96, 1.2], [3.24, 6.44, 1.58], [10.83, 1.22, 2.07], [3.73, 0.26, 8.65]], "Nb": [[7.79, 10.23, 3.23], [4.2, 3.93, 4.7], [6.52, 9.29, 8.58], [1.07, 4.25, 3.2], [1.12, 9.67, 0.07], [3.32, 2.37, 1.7], [7.98, 4.8, 5.1], [5.53, 4.13, 10.91], [2.06, 9.78, 3.66], [10.56, 10.03, 5.41], [3.41, 3.58, 7.9], [2.12, 1.29, 5.22]], "O": [[5.97, 5.32, 4.36], [10.8, 3.63, 2.38], [5.13, 7.42, 2.28], [8.59, 0.33, 2.4], [10.96, 3.55, 9.09], [10.33, 5.47, 0.35], [2.95, 2.95, 6.07], [1.63, 1.65, 1.48], [5.2, 9.2, 9.91], [0.53, 1.61, 6.52], [5.48, 2.39, 5.08], [7.67, 6.41, 6.49], [7.19, 9.49, 1.65], [2.26, 4.28, 1.72], [1.57, 9.01, 9.59], [11.17, 10.55, 1.28], [2.7, 6.46, 10.93], [9.15, 9.11, 4.01], [8.08, 3.45, 3.8], [11.06, 10.39, 7.14], [4.78, 2.01, 7.97], [4.57, 0.93, 1.84], [9.32, 0.02, 5.18], [7.28, 7.62, 8.98], [3.13, 11.24, 4.04], [0.7, 11.2, 4.47], [8.47, 6.39, 4.19], [9.45, 2.08, 7.51], [2.67, 10.8, 11.13], [2.9, 0.34, 6.54], [5.27, 0.53, 10.45], [0.58, 7.96, 0.65], [2.38, 9.38, 1.88], [1.32, 8.05, 7.17], [7.31, 9.19, 6.55], [4.96, 5.46, 0.66], [0.5, 6.56, 9.26], [7.67, 6.33, 1.8], [2.75, 5.07, 4.24], [0.44, 8.74, 4.28], [2.99, 8.41, 4.58], [9.79, 2.09, 0.37], [4.72, 4.36, 9.2], [7.12, 5.19, 10.47], [7.16, 3.85, 6.69], [9.64, 4.42, 5.99], [2.98, 2.44, 3.76], [2.23, 4.9, 8.38], [0.42, 5.98, 3.29], [2.29, 2.21, 8.7], [0.73, 2.92, 4.52], [9.95, 8.24, 6.2], [7.85, 10.35, 9.37], [5.07, 7.98, 7.26], [4.82, 3.56, 2.77], [4.45, 4.77, 6.52], [9.05, 8.04, 11.31], [6.41, 11.1, 4.16], [5.47, 10.74, 7.54], [6.71, 8.3, 4.26], [3.94, 2.99, 0.05], [6.65, 2.86, 0.57], [10.91, 10.2, 10.17], [7.26, 2.6, 9.09]], "Ti": [[8.26, 7.92, 5.52], [6.48, 6.74, 3.2]]}}, "density": {"method": "The volume that VASP's r²SCAN+rVV10 gave after the learned potential's quench.", "known_error": "It was 4% from the measured density (root mean square) in 45 oxide glasses and dense films.", "g_per_cm3": 7.3}, "thermal_conductivity": {"method": "Calculated by the harmonic theory of Allen and Feldman, in r²SCAN+rVV10 without spin, by our plane-wave PAW DFT code. That relaxed the cell's atoms again at its volume, to 0.003 eV/Å, and found its force constants by perturbation theory, at 500 eV and Γ. They were interpolated to 4×4×4 wavevectors, with the long-ranged forces of the Born charges. A mode's diffusivity sums its couplings to the others by the heat flux, and we gave that sum's delta function a Gaussian's standard deviation of 0.96 meV, which is four spacings of the lower half of the modes. The modes have Bose–Einstein statistics, and the structure is frozen at every temperature. Anharmonicity, the long free paths of sound waves, any electrons' heat and a film's interfaces are left out.", "known_error": "It usually reads low, and it failed its check on films. For about 55 bulk oxide glasses at room temperature, it gave a median 0.8 of the measured value, and 0.65 to 1.1 for eight in ten. About a quarter of those were measured as diffusivities, which we multiplied by our own heat capacities. For 19 oxide and nitride films the median was 0.8 too, but that range was 0.5 to 1.6, and it predicted the changes between one laboratory's films no better than assuming none. In–Zn and In–Ga–Zn oxides read 0.45 to 0.75, and no oxide of Hf or Zr could be checked. Other temperatures are nearly unchecked, and the cold values can be much lower still, as Si₃N₄'s was at 100 K.", "cautions": ["Some of these results are doubtful; see the notes after them."], "at_300_k_w_per_m_k": 0.634, "along_x_y_and_z_at_300_k_w_per_m_k": [0.607, 0.649, 0.647], "by_temperature_w_per_m_k": {"100 K": 0.321, "150 K": 0.438, "200 K": 0.526, "250 K": 0.589, "300 K": 0.634, "400 K": 0.691, "500 K": 0.723, "600 K": 0.742}, "notes_on_the_results": {"cautions": ["In this cell, some interpolated modes away from Γ are imaginary, and are left out."]}}, "dielectric_response": {"method": "Perturbation theory in r²SCAN+rVV10 by our DFT code, on a shifted 2×2×2 mesh, with the ions' part from the harmonic modes at Γ. One soft mode can dominate that part in a cell.", "known_error": "These weren't themselves checked against measurements. In 356 oxide cells both constants were a median 2% above those of a method in VASP, whose static constant erred by about 25% against measured oxides. That one was 1.6 to 1.8 times too high for five of nine films with much La or Zr, and only 0.4 to 0.6 of the four highest measured constants, those of Nb₂O₅, SrTa₂O₆, LaLuO₃ and a bismuth borate.", "electronic_dielectric_constant": 5.37, "static_dielectric_constant": 31.4, "mean_born_charges_e": {"Bi": 4.4, "Nb": 5.99, "O": -2.65, "Ti": 4.89}}, "run_times": ["r²SCAN+rVV10 relaxation, perturbation theory with a field and Allen–Feldman sums in our DFT code (98 atoms): 639 s on 16 vCPUs (AMD EPYC)."]}